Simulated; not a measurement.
{"formula": "AgNiAlF6", "space_group": "P-31c", "property": "electric field gradients and quadrupole couplings", "method": {"name": "r²SCAN+U (U = 2.4 eV on Ni)", "program": "our DFT code", "known_error": "In our tests on 74 crystals, none a known magnet or with a U, 83 quadrupole couplings lay typically 10% from the measured ones, but small ones can be far off, and in four salts with nearly degenerate d orbitals Fe's Mössbauer splittings were mostly 1.6 to 3 times too large."}, "notes": ["The gradients are for atoms at rest. Vzz is the tensor's principal value of largest size. A coupling is the size of eQVzz/h, for the isotope's tabulated quadrupole moment Q (Stone, IAEA, INDC(NDS)-0833, 2021).", "The gradient at Ni is less sure than the known error says. In our repeats of gradients over 0.3 × 10²¹ V/m² that passed our other checks, our DFT code's and VASP's sizes differed by over a quarter at 17 of 48 sites of Ni and 12 of 44 of Ir, against 4% of all others.", "The gradients are those of the magnetic state, whose order, uneven filling of the orbitals or slight distortion can give a site a gradient or an asymmetry that the structure's symmetry forbids. Where it makes a site's atoms differ, the largest is given. An NQR line leaves out the hyperfine field of that order, which would split it.", "The remaining notes are on the crystal's structure and ground state.", "In our tests on five chlorides and bromides, the gap in r²SCAN with a U was up to 1.5 eV too narrow. We have tested no fluoride, whose gap may be several eV too narrow.", "r²SCAN+U can choose the wrong magnetic order, or give one to a crystal that really has none."], "caution": "The crystal's structure or ground state is in some doubt; see the notes after the results.", "values": {"sites": {"Ag": {"Vzz_1e21_V_per_m2": -2.48, "asymmetry": 0.0}, "Ni": {"Vzz_1e21_V_per_m2": 0.73, "asymmetry": 0.0, "isotope": "61Ni", "quadrupole_coupling_size_MHz": 2.86, "highest_NQR_line_MHz": 1.43}, "Al": {"Vzz_1e21_V_per_m2": 0.3, "asymmetry": 0.0, "Vzz_axis": "along c", "isotope": "27Al", "quadrupole_coupling_size_MHz": 1.06, "highest_NQR_line_MHz": 0.318}, "F": {"Vzz_1e21_V_per_m2": -7.09, "asymmetry": 0.48}}}, "structure": {"cell": {"a": 5.107, "c": 10.384}, "sites": [["Ag", "2b", 0, 0, 0], ["Ni", "2c", "1/3", "2/3", 0.25], ["Al", "2d", "2/3", "1/3", 0.25], ["F", "12i", 0.0284, 0.385, 0.6517]], "relaxed_in": "r²SCAN+U (U = 2.4 eV on Ni)", "starting_structure": "a calculated one from the Alexandria database"}, "ground_state": {"method": "r²SCAN+U", "program": "our DFT code", "energy_above_hull_meV_per_atom": 36, "magnetic_order": "ferromagnetic", "kind_of_order_is_decided_in_this_method": false}, "notes_on_the_results": {"notes": ["By Löwdin's projections, Al's p orbital along the axis of Vzz holds 0.35 electrons, and the two across it 0.38 each on average. These counts move charge from anions to cations, so they compare only between sites with like neighbours, and to about 0.03 electron. In our tests an imbalance of under 0.2 electron followed the gradient poorly.", "The remaining notes are on the crystal's structure and ground state.", "The magnetic order is undecided, since the lowest states are too close to rank with confidence."]}, "run_times": {"this_property": ["Our DFT code, r²SCAN+U single point with electric field gradients (18 atoms, 256 k-points, spin-polarised): 17 s on 16 vCPUs (AMD EPYC).", "Our DFT code, r²SCAN+U single point (18 atoms, 256 k-points, spin-polarised): 23 s on 16 vCPUs (AMD EPYC).", "Together these used 11 vCPU-minutes."]}}